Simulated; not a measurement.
{"formula": "Au3In2Sn", "space_group": "P2_1/m", "property": "orbital make-up of the electronic states", "method": {"name": "r²SCAN, with Löwdin's projections of the states", "program": "our DFT code", "known_error": "In our tests on 61 crystals, our DFT code and VASP agreed within 0.05 eV on a centre and 1 point on a share nine times in ten, but another choice of orbitals often changes a share by 10 to 60% of itself, and typically moves a centre by 0.1 eV, or by 0.3 for an early metal's d and 0.7 for a metal's p."}, "notes": ["Our DFT code projects the states on free atoms' orbitals, made orthogonal by Löwdin's method, and our own script averages over energy, so counts and shares are approximate.", "A shell's centre is the mean energy of the middle 80% of its filled states, over all its element's atoms, and its marks are the means around their 10% and 90% points. Its count includes its share of the bonds, so a formally empty shell has one too.", "Energies are from the Fermi level, and states are counted down to −12 eV, or −17 for In 5s, In 5p, Sn 5s and Sn 5p. A shell may have gaps between its marks, so its centre is a mean and needn't be a level. Weight in a distant band can pull a mark far out, and the centre too.", "Densities of states are of both spins, and are converged to about 5%, except beside narrow peaks and in dips. Those at the Fermi level are averaged over about 0.1 eV, so beside a steep edge they take in its tail.", "The rest of the states lies in shells that aren't named, such as most elements' outer s, or in no orbital, as between the atoms. Most metals' empty p shells aren't projected on, so their neighbours' counts and shares take in part of that weight.", "These states are calculated without spin–orbit coupling, which would split Au 5d, In 5p and Sn 5p."], "structure": {"cell": {"a": 6.879, "b": 4.333, "c": 9.302, "beta": 101.07}, "sites": [["Au", "2e", 0.1465, 0.25, 0.1639], ["Au", "2e", 0.2484, 0.25, 0.5002], ["Au", "2e", 0.3471, 0.25, 0.831], ["In", "2e", 0.5496, 0.25, 0.334], ["In", "2e", 0.7434, 0.25, -0.002], ["Sn", "2e", 0.947, 0.25, 0.6668]], "relaxed_in": "r²SCAN", "starting_structure": "a calculated one from the Alexandria database"}, "values": {"filled_shells": {"Au 5d": {"electrons_per_atom": 9.6, "centre_eV": -4.89, "lower_mark_eV": -6.0, "upper_mark_eV": -3.7}, "In 5s": {"electrons_per_atom": 1.4, "centre_eV": -5.3, "lower_mark_eV": -8.1, "upper_mark_eV": -1.0}, "In 5p": {"electrons_per_atom": 2.0, "centre_eV": -3.57, "lower_mark_eV": -7.4, "upper_mark_eV": -0.5}, "Sn 5s": {"electrons_per_atom": 1.7, "centre_eV": -7.05, "lower_mark_eV": -9.7, "upper_mark_eV": -1.5}, "Sn 5p": {"electrons_per_atom": 2.5, "centre_eV": -3.57, "lower_mark_eV": -6.9, "upper_mark_eV": -0.5}}, "states_at_the_fermi_level_per_eV_per_atom": 0.36, "mean_states_per_eV_per_atom_in_ranges_from_the_fermi_level": {"−1.5 to 0 eV": 0.37, "−0.3 to 0 eV": 0.38, "0 to 0.3 eV": 0.39, "0 to 1.5 eV": 0.38}, "shares_at_the_fermi_level_percent": {"In 5p": 34, "Sn 5p": 23, "In 5s": 12, "Au 5d": 10, "Sn 5s": 4, "the rest": 17}, "states_at_the_fermi_level_per_eV_per_atom_of_its_element": {"Au 5d": 0.075, "In 5s": 0.13, "In 5p": 0.36, "Sn 5s": 0.081, "Sn 5p": 0.5}}, "ground_state": {"method": "r²SCAN", "program": "our DFT code", "energy_above_hull_meV_per_atom": 65, "magnetic_order": "none"}, "notes_on_the_results": {"notes": ["Within 1.5 eV of the Fermi level the density of states, per eV and atom and averaged over about 0.1 eV, is highest (0.40) at +0.35 eV. Within 1.5 eV of the Fermi level it is lowest (0.33) at −1.40 eV."]}, "run_times": {"this_property": ["Our DFT code, r²SCAN single point with density of states (12 atoms, 192 k-points, 1,200-point k-mesh for the density of states): 2.2 min on 16 vCPUs (Intel Xeon)."]}}